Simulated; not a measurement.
{"formula": "Fe3GaN", "space_group": "R-3m", "property": "Bader charges", "method": {"name": "r²SCAN, with Bader's analysis of the density", "program": "our DFT code", "known_error": "In our tests on over 100 crystals, our DFT code's and VASP's mean charges of an element differed by 0.01 e in the median, and by about 0.3 e at most, in perchlorates, where our DFT code's match a calculation with all the electrons."}, "notes": ["A Bader charge is not an oxidation state: in a salt it's usually smaller, and in an alloy it also counts how the atoms share the space.", "Our own script averages the atoms' charges, and gives any maximum of the density on a bond between two like atoms of a non-metal or metalloid to those atoms.", "Electrons between the atoms, as in an electride, count as an atom's unless the density has a maximum there.", "The remaining notes are on the crystal's structure and ground state.", "r²SCAN can give a metal moments that are too large, or that the real one lacks, and can choose the wrong order.", "r²SCAN puts the magnetic metals Cr, Fe and Co too low in energy beside many of their compounds, so this crystal's energy above the hull may be too high."], "caution": "The crystal's structure or ground state is in some doubt; see the notes after the results.", "structure": {"cell": {"a": 5.311, "c": 6.841}, "sites": [["Fe", "9d", 0.5, 0, 0.5], ["Ga", "3b", 0, 0, 0.5], ["N", "3a", 0, 0, 0]], "relaxed_in": "r²SCAN", "starting_structure": "a calculated one from the Materials Project"}, "values": {"mean_charges_e": {"Fe": 0.52, "Ga": -0.08, "N": -1.49}, "mean_basin_volumes_Å3": {"Fe": 10.8, "Ga": 14.8, "N": 8.4}}, "ground_state": {"method": "r²SCAN", "program": "our DFT code", "energy_above_hull_meV_per_atom": 175, "magnetic_order": "antiferromagnetic"}, "notes_on_the_results": {"notes": ["The remaining notes are on the crystal's structure and ground state.", "The crystal's relaxation began in space group Pm-3m with 5 atoms in the primitive cell, and didn't keep that symmetry.", "Against the structure on which the magnetic orders were first compared, the lowest one's relaxation strains the crystal by up to 4.2%.", "The ground state's bands, in r²SCAN, touch or overlap only slightly, and that functional can close a real gap."]}, "run_times": {"this_property": ["Our DFT code, r²SCAN single point with Bader charges (10 atoms, 9×9×9 k-mesh, spin-polarised): 21 s on 16 vCPUs (AMD EPYC)."]}}